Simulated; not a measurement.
{"formula": "C6H11NO", "space_group": "C2/c", "property": "Bader charges", "method": {"name": "r²SCAN+rVV10, with Bader's analysis of the density", "program": "our DFT code", "known_error": "In our tests on over 100 crystals, our DFT code's and VASP's mean charges of an element differed by 0.01 e in the median, and by about 0.3 e at most, in perchlorates, where our DFT code's match a calculation with all the electrons."}, "notes": ["Sites are numbered by element in the order of the structure's list, and are given only where an element's atoms differ by 0.05 e or more.", "A Bader charge is not an oxidation state: in a salt it's usually smaller, and in an alloy it also counts how the atoms share the space.", "Our own script averages the atoms' charges, and gives any maximum of the density on a bond between two like atoms of a non-metal or metalloid to those atoms.", "The remaining notes are on the crystal's structure and ground state.", "In a crystal of molecules, the gap in r²SCAN+rVV10 was typically 35 to 45% narrower than by G₀W₀ in our tests."], "values": {"mean_charges_e": {"C": 0.32, "H": 0.06, "O": -1.27, "N": -1.34}, "charges_of_unlike_sites_e": {"C1": 0.02, "C2": 0.03, "C3": -0.02, "C4": 0.02, "C5": 1.49, "C6": 0.36, "H1": 0.03, "H2": -0.01, "H3": -0.01, "H4": 0.02, "H5": 0.0, "H6": 0.07, "H7": 0.0, "H8": 0.01, "H9": 0.05, "H10": 0.03, "H11": 0.5}, "mean_basin_volumes_Å3": {"C": 7.8, "H": 6.4, "O": 17.2, "N": 13.6}}, "structure": {"cell": {"a": 18.39, "b": 7.458, "c": 9.509, "beta": 110.78}, "sites": [["C", "8f", 0.0408, 0.2421, 0.0957], ["C", "8f", 0.0731, 0.3211, 0.9819], ["C", "8f", 0.09, 0.0883, 0.1899], ["C", "8f", 0.152, 0.4129, 0.0517], ["C", "8f", 0.1576, 0.1539, 0.3227], ["C", "8f", 0.2159, 0.287, 0.1474], ["H", "8f", 0.0182, 0.1923, 0.463], ["H", "8f", 0.0312, 0.4168, 0.9103], ["H", "8f", 0.0355, 0.3476, 0.1718], ["H", "8f", 0.0551, 0.0046, 0.2354], ["H", "8f", 0.0786, 0.2128, 0.9083], ["H", "8f", 0.111, 0.0046, 0.1176], ["H", "8f", 0.1475, 0.4727, 0.6206], ["H", "8f", 0.1698, 0.4675, 0.962], ["H", "8f", 0.2136, 0.1612, 0.0865], ["H", "8f", 0.2271, 0.1532, 0.8327], ["H", "8f", 0.2419, 0.2063, 0.6117], ["O", "8f", 0.1612, 0.1223, 0.4539], ["N", "8f", 0.2129, 0.249, 0.2956]], "relaxed_in": "r²SCAN+rVV10", "starting_structure": "a measured one from the Crystallography Open Database"}, "ground_state": {"method": "r²SCAN+rVV10", "program": "our DFT code", "energy_above_hull_meV_per_atom": 86, "magnetic_order": "none"}, "notes_on_the_results": {"notes": ["The basins leave out 3% of the cell, where the density is under 0.001 electrons per bohr³.", "The remaining notes are on the crystal's structure and ground state.", "Its volume ends 8% smaller than in the measured structure from which it began. The calculation leaves out thermal and zero-point expansion."]}, "run_times": {"this_property": ["Our DFT code, r²SCAN+rVV10 single point with Bader charges (76 atoms, 60 k-points): 30 s on 16 vCPUs (AMD EPYC)."]}}